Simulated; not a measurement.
{"formula": "ScZrSb", "space_group": "I4/mmm", "property": "Bader charges", "method": {"name": "r²SCAN, with Bader's analysis of the density", "program": "our DFT code", "known_error": "In our tests on over 100 crystals, our DFT code's and VASP's mean charges of an element differed by 0.01 e in the median, and by about 0.3 e at most, in perchlorates, where our DFT code's match a calculation with all the electrons."}, "notes": ["A Bader charge is not an oxidation state: in a salt it's usually smaller, and in an alloy it also counts how the atoms share the space.", "Our own script averages the atoms' charges, and gives any maximum of the density on a bond between two like atoms of a non-metal or metalloid to those atoms.", "Electrons between the atoms, as in an electride, count as an atom's unless the density has a maximum there.", "The values leave out spin–orbit coupling."], "values": {"mean_charges_e": {"Sc": 1.43, "Zr": 0.53, "Sb": -1.96}, "mean_basin_volumes_Å3": {"Sc": 13.2, "Zr": 19.7, "Sb": 36.3}}, "structure": {"cell": {"a": 4.169, "c": 15.924}, "sites": [["Sc", "4e", 0, 0, 0.174], ["Zr", "4c", 0, 0.5, 0], ["Sb", "4e", 0, 0, 0.3588]], "relaxed_in": "r²SCAN", "starting_structure": "a calculated one from the Alexandria database"}, "ground_state": {"method": "r²SCAN", "program": "our DFT code", "energy_above_hull_meV_per_atom": 7, "magnetic_order": "none"}, "notes_on_the_results": {"notes": ["The remaining notes are on the crystal's structure and ground state.", "The crystal lies 7 meV per atom above another structure of this formula, one from our own calculations in space group P4/nmm."]}, "run_times": {"this_property": ["Our DFT code, r²SCAN single point with Bader charges (6 atoms, 800 k-points): 14 s on 4 vCPUs (AMD EPYC)."]}}